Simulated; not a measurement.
{"material": "Tm on N-terminated diamond(111)", "family": "contacts to diamond", "design": {"semiconductor": "diamond", "face": "(111)", "contact": "Tm", "termination": "N"}, "name": "Tm on N-terminated diamond(111)", "semiconductor": "diamond", "semiconductor_face": "(111)", "contact": "Tm", "contact_structure": "hcp", "contact_space_group": "P6_3/mmc", "spin": "none, so any magnetic order is left out", "terminating_element": "N", "segregated_element": null, "method": "Periodic cells of alternating semiconductor and contact, each with two interfaces and its own orientation of the contact, which takes the strain. The learned potential PET-MAD chose each cell's endings and arrangement. Our DFT code then relaxed all but the semiconductor's middle in r²SCAN (PAW, 480 eV). A barrier joins r²SCAN's Fermi level to the bulk's HSE06 band edges through the electrostatic potential in that middle, with spin–orbit coupling in the valence edge. It and the interface energy are means of the cell's two interfaces. The interface energy is against the bulk semiconductor and the strained contact, whose strain energy is the learned potential's, at the chemical potentials given, which are in the middle of any range that is left free, and against the pure element for any added atoms. That with no reservoir has each cell at the potentials that favour it least, of those that the two crystals allow. A relaxation has settled once its forces are under 0.12 eV/Å and the next step promises under 0.03 eV, or once they are under 0.35 eV/Å and two steps have gained under 0.03 eV.", "check_against_measurements": {"summary": "This method failed its comparison with measurements on such contacts. Against published hole barriers of 38 contacts on bare or terminated diamond, it was 0.62 eV off (root mean square), and 0.31 eV too high on average. The difference between two contacts or terminations was 0.66 eV off, which ties with the 0.67 eV of predicting none. Compounds and interface energies are unchecked. That comparison came before terminated faces were made to keep their order, and a rerun of most of those cases was no better. The calculated gap is 5.30 eV, against a measured 5.47 (as quoted by Baumann and Nemanich, Journal of Applied Physics 83, 2072, 1998). So these values are this method's, and aren't known to be a real contact's.", "properties": {}}, "known_limit": "Where our DFT code holds a lanthanide's 4f shell in the core, it uses pslibrary's PAW files with an added f projector. That projector was set by agreement with VASP, so a repeat in VASP isn't wholly independent.", "notes": ["with one cell, the barrier is that of the arrangement found, and another search could give a different one", "the 4f electrons of Tm are held in the core, as for a trivalent atom", "every interface is clean and at 0 K; the search lets the outer 3 to 4 Å of each crystal mix, which for a reactive metal can take up most or all of the contact, as that may be only 11 Å thick", "the search is short and can miss the lowest arrangement, and the barriers have no image lowering or band bending", "the k-mesh is shifted to leave out the zone's centre, so states at a band's very edge aren't sampled; a negative barrier means that the Fermi level lies in the band, and its size is rough", "VASP supplied the band edges' small steps from the k-mesh to the true extrema, and the spin–orbit shift", "the learned potential was given Y in place of Tm", "each face has one terminating atom for each of its outer atoms, and the search favoured arrangements that keep that layer on it under the contact"], "caution": "Some of these results are doubtful; see the notes after them.", "electron_barrier_eV": 0.85, "hole_barrier_eV": 4.44, "hse06_band_gap_eV": 5.3, "interface_energy_J_per_m2": 4.03, "interface_energy_with_no_reservoir_J_per_m2": 4.03, "values_are": "means over the cells", "cells_without_a_result": 0, "barrier_standard_error_eV": 0.17, "barrier_standard_error_is": "from the 0.17 eV by which such a contact's cells usually scatter", "chemical_potentials_against_the_elements_eV": {"C": 0.0, "Tm": 0.0}, "cells": [{"contact_face": "(0001)", "contact_strains_percent": [-6.4, -6.4], "area_angstrom2": 38.4, "formula": "C112N14Tm24", "electron_barrier_eV": 0.85, "hole_barrier_eV": 4.44, "interface_energy_J_per_m2": 4.03, "rough_electron_barriers_at_the_semiconductors_upper_and_lower_faces_from_the_field_in_its_middle_eV": [0.92, 0.79], "k_mesh": [6, 6, 1], "largest_force_eV_per_angstrom": 1.013, "relaxation_settled": false, "thickest_mixed_layer_angstrom": 0.0, "contact_atoms": 24, "contact_atoms_over_3.6_angstrom_from_the_semiconductors": 20, "structure_from_the_learned_potential": {"lattice_angstrom": [[-1.259, 6.541, 0.0], [-5.035, -4.361, 0.0], [0.64, -2.562, 37.177]], "species": ["Tm", "Tm", "Tm", "Tm", "N", "N", "N", "N", "N", "N", "N", "C", "C", "C", "C", "C", "C", "C", "C", "C", "C", "C", "C", "C", "C", "C", "C", "C", "C", "C", "C", "C", "C", "C", "C", "C", "C", "C", "C", "C", "C", "C", "C", "C", "C", "C", "C", "C", "C", "C", "C", "C", "C", "C", "C", "C", "C", "C", "C", "C", "C", "C", "C", "C", "C", "C", "C", "C", "C", "C", "C", "C", "C", "C", "C", "C", "C", "C", "C", "C", "C", "C", "C", "C", "C", "C", "C", "C", "C", "C", "C", "C", "C", "C", "C", "C", "C", "C", "C", "C", "C", "C", "C", "C", "C", "C", "C", "C", "C", "C", "C", "C", "C", "C", "C", "C", "C", "C", "C", "C", "C", "C", "C", "N", "N", "N", "N", "N", "N", "N", "Tm", "Tm", "Tm", "Tm", "Tm", "Tm", "Tm", "Tm", "Tm", "Tm", "Tm", "Tm", "Tm", "Tm", "Tm", "Tm", "Tm", "Tm", "Tm", "Tm"], "cartesian_positions_angstrom": [[-1.885, 1.124, -11.092], [-5.056, 2.16, -11.093], [-4.368, -1.102, -11.093], [-2.512, 4.361, -11.067], [-2.51, 2.91, -8.477], [-5.024, -1.446, -8.471], [-3.768, 0.729, -8.469], [-5.028, 2.897, -8.47], [-2.513, -1.455, -8.477], [-1.25, 5.093, -8.476], [-1.257, 0.733, -8.474], [-5.03, -2.903, -7.945], [-1.249, 3.64, -7.94], [-3.771, 3.63, -7.938], [-1.255, -0.724, -7.939], [-2.509, 1.457, -7.93], [-5.034, 1.453, -7.929], [-3.768, -0.728, -7.928], [-5.032, -2.906, -6.421], [-3.768, -0.729, -6.41], [-2.517, 1.458, -6.417], [-1.251, 3.638, -6.418], [-5.032, 1.454, -6.414], [-1.256, -0.721, -6.418], [-3.774, 3.638, -6.421], [-1.256, 2.184, -5.911], [-3.774, 2.187, -5.903], [0.001, -0.001, -5.908], [-5.026, 0.001, -5.914], [-2.511, 0.003, -5.902], [-3.774, -2.183, -5.906], [-2.514, 4.363, -5.909], [-0.003, 0.003, -4.361], [-3.776, -2.177, -4.36], [-3.783, 2.18, -4.36], [-2.523, 0.002, -4.36], [-2.515, 4.362, -4.363], [-1.26, 2.184, -4.366], [-5.039, 0.003, -4.368], [-5.037, -1.449, -3.857], [-1.259, 5.09, -3.853], [-3.781, 0.728, -3.852], [-5.038, 2.912, -3.85], [-1.263, 0.732, -3.853], [-2.52, 2.907, -3.856], [-2.515, -1.451, -3.853], [-5.036, -1.454, -2.313], [-1.259, 5.088, -2.313], [-3.777, 0.727, -2.313], [-5.036, 2.907, -2.313], [-1.259, 0.727, -2.313], [-2.518, 2.907, -2.313], [-2.518, -1.454, -2.313], [-3.777, -0.727, -1.799], [-5.036, 1.454, -1.799], [-2.518, 1.454, -1.799], [-3.777, 3.634, -1.799], [-5.036, -2.907, -1.799], [-1.259, 3.634, -1.799], [-1.259, -0.727, -1.799], [-3.777, -0.727, -0.257], [-5.036, 1.454, -0.257], [-2.518, 1.454, -0.257], [-3.777, 3.634, -0.257], [-5.036, -2.907, -0.257], [-1.259, 3.634, -0.257], [-1.259, -0.727, -0.257], [-2.518, 0.0, 0.257], [-3.777, 2.18, 0.257], [-1.259, 2.18, 0.257], [-2.518, 4.361, 0.257], [-3.777, -2.18, 0.257], [-5.036, 0.0, 0.257], [-1.259, 6.541, 0.257], [-2.518, 0.0, 1.799], [-3.777, 2.18, 1.799], [-1.259, 2.18, 1.799], [-2.518, 4.361, 1.799], [-3.777, -2.18, 1.799], [-5.036, 0.0, 1.799], [-1.259, 6.541, 1.799], [-1.259, 0.727, 2.313], [-2.518, 2.907, 2.313], [-5.036, -1.454, 2.313], [-1.259, 5.088, 2.313], [-2.518, -1.454, 2.313], [-3.777, 0.727, 2.313], [-5.036, 2.907, 2.313], [-1.261, 0.725, 3.851], [-2.52, 2.908, 3.852], [-5.038, -1.455, 3.853], [-1.261, 5.086, 3.854], [-2.52, -1.452, 3.851], [-3.775, 0.727, 3.852], [-5.038, 2.906, 3.854], [-3.779, -0.728, 4.362], [-2.518, 1.454, 4.365], [-1.262, -0.726, 4.365], [-3.779, 3.635, 4.361], [-5.035, 1.452, 4.361], [-1.26, 3.632, 4.365], [-5.039, -2.908, 4.365], [-3.781, -0.733, 5.91], [-2.518, 1.452, 5.912], [-1.258, -0.73, 5.912], [-5.041, -2.91, 5.914], [-3.778, 3.634, 5.91], [-1.261, 3.631, 5.914], [-5.033, 1.45, 5.907], [-2.52, -0.005, 6.408], [-3.779, 2.178, 6.417], [-3.779, -2.186, 6.418], [-5.036, -0.004, 6.42], [0.002, -0.003, 6.417], [-1.264, 2.18, 6.423], [-2.518, 4.361, 6.422], [-2.518, -0.006, 7.925], [-3.787, -2.194, 7.937], [-3.775, 2.179, 7.937], [-1.266, 2.178, 7.942], [0.002, -0.006, 7.936], [-5.039, -0.012, 7.94], [-2.516, 4.362, 7.941], [-2.525, -1.454, 8.474], [-3.776, 0.715, 8.472], [-5.037, 2.897, 8.488], [-1.266, 0.72, 8.473], [-1.254, 5.086, 8.482], [-2.525, 2.909, 8.482], [-5.042, -1.465, 8.482], [-2.513, -0.011, 11.04], [-5.622, 1.071, 11.106], [-3.154, 3.295, 11.103], [-5.054, -2.221, 11.108], [-5.022, 2.897, 13.986], [-2.501, 5.086, 13.987], [-4.392, -0.383, 13.991], [-1.885, 1.808, 13.986], [-5.022, -2.191, 17.083], [-2.504, -0.009, 17.085], [-5.649, 1.08, 17.084], [-3.132, 3.264, 17.082], [-5.02, 2.893, 20.113], [-2.503, 5.074, 20.114], [-4.392, -0.379, 20.114], [-1.874, 1.803, 20.114], [-5.023, -2.196, 23.212], [-2.503, -0.008, 23.214], [-5.647, 1.078, 23.209], [-3.126, 3.258, 23.213]]}, "structure_relaxed_in_r2scan": {"lattice_angstrom": [[-1.259, 6.541, 0.0], [-5.035, -4.361, 0.0], [0.606, -2.652, 36.972]], "species": ["Tm", "Tm", "Tm", "Tm", "N", "N", "N", "N", "N", "N", "N", "C", "C", "C", "C", "C", "C", "C", "C", "C", "C", "C", "C", "C", "C", "C", "C", "C", "C", "C", "C", "C", "C", "C", "C", "C", "C", "C", "C", "C", "C", "C", "C", "C", "C", "C", "C", "C", "C", "C", "C", "C", "C", "C", "C", "C", "C", "C", "C", "C", "C", "C", "C", "C", "C", "C", "C", "C", "C", "C", "C", "C", "C", "C", "C", "C", "C", "C", "C", "C", "C", "C", "C", "C", "C", "C", "C", "C", "C", "C", "C", "C", "C", "C", "C", "C", "C", "C", "C", "C", "C", "C", "C", "C", "C", "C", "C", "C", "C", "C", "C", "C", "C", "C", "C", "C", "C", "C", "C", "C", "C", "C", "C", "N", "N", "N", "N", "N", "N", "N", "Tm", "Tm", "Tm", "Tm", "Tm", "Tm", "Tm", "Tm", "Tm", "Tm", "Tm", "Tm", "Tm", "Tm", "Tm", "Tm", "Tm", "Tm", "Tm", "Tm"], "cartesian_positions_angstrom": [[-1.841, 1.143, -11.325], [-5.025, 2.197, -11.337], [-4.351, -1.066, -11.332], [-2.486, 4.385, -11.368], [-2.487, 2.916, -8.468], [-5.03, -1.432, -8.49], [-3.853, 0.707, -8.478], [-5.005, 2.904, -8.494], [-2.485, -1.449, -8.5], [-1.269, 5.09, -8.488], [-1.25, 0.757, -8.489], [-5.029, -2.898, -7.98], [-1.251, 3.633, -7.964], [-3.748, 3.632, -7.978], [-1.276, -0.731, -7.981], [-2.42, 1.487, -7.949], [-5.003, 1.422, -7.958], [-3.852, -0.689, -7.963], [-5.024, -2.908, -6.443], [-3.781, -0.722, -6.438], [-2.493, 1.459, -6.434], [-1.244, 3.629, -6.432], [-5.028, 1.443, -6.429], [-1.254, -0.728, -6.442], [-3.766, 3.629, -6.441], [-1.244, 2.178, -5.905], [-3.77, 2.176, -5.92], [0.008, -0.005, -5.923], [-5.027, -0.004, -5.907], [-2.506, -0.004, -5.93], [-3.762, -2.181, -5.925], [-2.505, 4.357, -5.926], [0.009, -0.001, -4.374], [-3.772, -2.18, -4.376], [-3.764, 2.178, -4.372], [-2.509, 0.0, -4.382], [-2.512, 4.36, -4.376], [-1.248, 2.178, -4.365], [-5.026, -0.009, -4.363], [-5.03, -1.461, -3.848], [-1.248, 5.082, -3.855], [-3.765, 0.724, -3.853], [-5.023, 2.907, -3.858], [-1.249, 0.726, -3.854], [-2.505, 2.905, -3.854], [-2.512, -1.452, -3.857], [-5.036, -1.454, -2.313], [-1.259, 5.088, -2.313], [-3.777, 0.727, -2.313], [-5.036, 2.907, -2.313], [-1.259, 0.727, -2.313], [-2.518, 2.907, -2.313], [-2.518, -1.454, -2.313], [-3.777, -0.727, -1.799], [-5.036, 1.454, -1.799], [-2.518, 1.454, -1.799], [-3.777, 3.634, -1.799], [-5.036, -2.907, -1.799], [-1.259, 3.634, -1.799], [-1.259, -0.727, -1.799], [-3.777, -0.727, -0.257], [-5.036, 1.454, -0.257], [-2.518, 1.454, -0.257], [-3.777, 3.634, -0.257], [-5.036, -2.907, -0.257], [-1.259, 3.634, -0.257], [-1.259, -0.727, -0.257], [-2.518, 0.0, 0.257], [-3.777, 2.18, 0.257], [-1.259, 2.18, 0.257], [-2.518, 4.361, 0.257], [-3.777, -2.18, 0.257], [-5.036, 0.0, 0.257], [-1.259, 6.541, 0.257], [-2.518, 0.0, 1.799], [-3.777, 2.18, 1.799], [-1.259, 2.18, 1.799], [-2.518, 4.361, 1.799], [-3.777, -2.18, 1.799], [-5.036, 0.0, 1.799], [-1.259, 6.541, 1.799], [-1.259, 0.727, 2.313], [-2.518, 2.907, 2.313], [-5.036, -1.454, 2.313], [-1.259, 5.088, 2.313], [-2.518, -1.454, 2.313], [-3.777, 0.727, 2.313], [-5.036, 2.907, 2.313], [-1.258, 0.73, 3.851], [-2.51, 2.912, 3.853], [-5.032, -1.445, 3.848], [-1.257, 5.088, 3.85], [-2.517, -1.446, 3.852], [-3.775, 0.736, 3.852], [-5.03, 2.912, 3.853], [-3.777, -0.717, 4.364], [-2.517, 1.462, 4.367], [-1.253, -0.725, 4.366], [-3.766, 3.639, 4.366], [-5.036, 1.454, 4.372], [-1.254, 3.637, 4.362], [-5.032, -2.899, 4.354], [-3.774, -0.719, 5.91], [-2.513, 1.459, 5.915], [-1.256, -0.729, 5.909], [-5.036, -2.907, 5.897], [-3.771, 3.641, 5.918], [-1.255, 3.637, 5.914], [-5.03, 1.458, 5.922], [-2.51, 0.003, 6.423], [-3.771, 2.189, 6.434], [-3.785, -2.179, 6.42], [-5.029, 0.004, 6.439], [-0.002, 0.0, 6.418], [-1.245, 2.18, 6.431], [-2.512, 4.366, 6.438], [-2.495, -0.005, 7.951], [-3.843, -2.2, 7.943], [-3.766, 2.217, 7.973], [-1.169, 2.151, 7.948], [-0.01, 0.024, 7.95], [-5.015, 0.003, 7.978], [-2.547, 4.386, 7.978], [-2.452, -1.412, 8.475], [-3.766, 0.723, 8.474], [-5.068, 2.922, 8.453], [-1.232, 0.738, 8.447], [-1.232, 5.082, 8.496], [-2.606, 2.95, 8.51], [-5.025, -1.484, 8.46], [-2.51, 0.01, 11.376], [-5.643, 1.115, 11.379], [-3.126, 3.302, 11.395], [-5.038, -2.163, 11.382], [-5.049, 2.876, 14.143], [-2.522, 5.041, 14.155], [-4.416, -0.392, 14.159], [-1.9, 1.767, 14.162], [-5.02, -2.171, 17.05], [-2.491, -0.011, 17.083], [-5.638, 1.096, 17.075], [-3.128, 3.269, 17.043], [-5.046, 2.848, 19.914], [-2.516, 5.012, 19.943], [-4.412, -0.435, 19.938], [-1.905, 1.744, 19.914], [-5.003, -2.206, 22.837], [-2.489, -0.02, 22.845], [-5.622, 1.078, 22.836], [-3.101, 3.253, 22.833]]}}], "notes_on_the_results": {"notes": ["the relaxation of cell 1 stopped before it had settled, so those values aren't a fully relaxed interface's", "the learned potential has this contact's own cell up to 4% from r²SCAN's, so its choice of cells, and the strain energy that the interface energy rests on, are less sure"]}, "run_times": ["structure search with the learned potential PET-MAD, 3 runs (150 to 199 atoms): 1,014 to 1,241 s each on 16 vCPUs (AMD EPYC).", "r²SCAN relaxation in our DFT code (150 atoms): 353 s on 16 vCPUs (Intel Xeon).", "r²SCAN single point in our DFT code (150 atoms): 1,247 s on 16 vCPUs (Intel Xeon)."]}